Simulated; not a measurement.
{"formula": "NdN", "space_group": "Fm-3m", "property": "relaxed structure and ground state", "method": {"name": "r²SCAN+D4", "program": "our DFT code", "in_general": "The crystal is relaxed with density functional theory in our DFT code, a plane-wave PAW code, using r²SCAN+D4, with spin. That is r²SCAN, a meta-GGA functional, with the D4 correction for dispersion forces. DFT starts from a learned potential's guess (PET-MAD or PET-OMat) where that lies near the starting structure, and from the starting structure too where the guess goes far. A few collinear magnetic orders are tried wherever a moment survives, and the relaxation keeps the starting symmetry unless such an order lowers it. All this is at 0 K, for perfectly ordered crystals, without zero-point energy, spin–orbit coupling or a Hubbard U. D4 adds an attraction between pairs of atoms, whose strength goes by their elements, their numbers of neighbours and their estimated charges, and a term for triples. For many elements the pairs' strength can change abruptly with the number of neighbours, which put steps of up to 40 meV per atom in the energies of their measured crystals as we scaled the cells. Such steps turned up with Be, Na, Mg, K, Ca, Cr, Mn, Fe, Co, Ni, Rb, Sr, Tc, Ru, Pd, In, Sn, Cs, Ba, Eu, Re, Os, Tl and Pb, though seldom with some of them. Smaller ones, of up to about 7 meV per atom, also turned up with some of the other elements, most often Mo and W.", "caveats": ["Holding 4f in the core leaves false steps in formation energy. Beyond La's own error against measurement, our sesquioxides in plain r²SCAN are bound too weakly by 0.4 eV for each Pr, 0.25 for Nd and 0.1 for Sm, and too strongly by up to 0.1 for Tb to Er and 0.2 for Tm.", "The steps are smaller in alloys. The energy above competing phases mostly cancels these steps. A frozen 4f shell overstates the lanthanides' contraction. In our r²SCAN tests against measured cells, insulators' volumes were typically 2% too large with Pr or Nd and 1 to 2% too small with Dy to Tm, against 0.5% too large with Y, La or Lu.", "Our PAW files hold the 4f electrons of Nd in the core, as those of a trivalent ion, so its 4f moments and levels are left out unless a method treats that shell by name."]}, "notes": ["Nd is calculated as trivalent, with its 4f electrons held in the core, so their moment and levels are left out. Its PAW file is pslibrary's, regenerated by Quantum ESPRESSO 7.5's atomic code with an added f projector that was set by agreement with VASP.", "Holding 4f in the core leaves false steps in formation energy. Beyond La's own error against measurement, our sesquioxides in plain r²SCAN are bound too weakly by 0.4 eV for each Pr, 0.25 for Nd and 0.1 for Sm, and too strongly by up to 0.1 for Tb to Er and 0.2 for Tm. Gd's and Lu's, with 4f in the valence, are 0.15 and 0.2 too weak on that scale. The steps are smaller in alloys. The energy above competing phases mostly cancels these steps. A frozen 4f shell overstates the lanthanides' contraction. In our r²SCAN tests against measured cells, insulators' volumes were typically 2% too large with Pr or Nd and 1 to 2% too small with Dy to Tm, against 0.5% too large with Y, La or Lu."], "structure": {"cell": {"a": 5.144}, "sites": [["Nd", "4a", 0, 0, 0], ["N", "4b", 0.5, 0.5, 0.5]], "relaxed_in": "r²SCAN+D4", "starting_structure": "a measured one from the Crystallography Open Database", "before_relaxation": {"space_group": "Fm-3m", "cell": {"a": 5.132}, "sites": [["Nd", "4a", 0, 0, 0], ["N", "4b", 0.5, 0.5, 0.5]]}}, "values": {"volume_Å3_per_atom": 17.02, "density_g_per_cm3": 7.72, "formation_energy_eV_per_atom": -1.658, "band_gap_eV": 0.11, "least_direct_gap_eV": 0.19, "magnetic_order_without_4f_moments": "none"}, "measured": ["Measured at an unlisted temperature: a = 5.132 Å (Monatshefte für Chemie 111, 945, 1980; COD 1537963). The relaxed volume is 0.7% larger."], "notes_on_the_results": {"notes": ["Relaxed NdN: space group Fm-3m, 2 atoms in the primitive cell, 17.02 Å³ per atom, 7.72 g/cm³", "Neighbours: Nd has 6 N at 2.57 Å and 12 Nd at 3.64 Å [NdN₆ octahedron]. N has 6 Nd at 2.57 Å.", "Formation energy: −1.658 eV per atom, from double hcp Nd (space group P6_3/mmc) and N₂ molecules.", "Magnetism: no moments survive from a start with parallel spins. Nd's 4f moment is left out, since its 4f electrons are held in the core.", "Band gap (r²SCAN+D4): 0.11 eV, indirect, from Γ to X. The least direct gap is 0.19 eV, at X."]}, "run_times": {"this_calculation": ["Our DFT code, r²SCAN+D4 single point, 5 runs (2 atoms): from 3 s (14×14×14 k-mesh) to 4 s (7×7×7 k-mesh, light settings) on 4 vCPUs (AMD EPYC), summing to 18 s.", "Our DFT code, r²SCAN+D4 relaxation (2 atoms, 8×8×8 k-mesh, 5 steps): 4 s on 4 vCPUs (AMD EPYC).", "Our DFT code, r²SCAN+D4 single point with band energies, 3 runs (2 atoms, 9×9×9 k-mesh): from 4 s (bands at 132 k-points) to 4 s (bands at 3 k-points) on 4 vCPUs (AMD EPYC), summing to 12 s.", "Together these used 2.3 vCPU-minutes."]}}